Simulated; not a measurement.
{"formula": "GeS2", "space_group": "P2_1/c", "property": "point defect", "of": {"defect": "Ga on Ge's site", "site": ["Ge", "4e", 0.1734, 0.6925, 0.7761]}, "method": {"name": "HSE06 supercell at one k-point, with the atoms held where r²SCAN+rVV10 left them after a search in PBEsol, and corrected for its size", "program": "VASP 6.6.1, with our DFT code for the band gap and the permittivities, and pydefect 0.10.1 for the correction", "known_error": "Only two deep acceptors' levels were checked, which were 0.06 and 0.13 eV deeper than measured; it binds localised holes less deeply than our study in r²SCAN, by up to 2 eV in the widest gaps."}, "notes": ["This Ga has no valence electron left to give once the defect's charge is −1, so at +1 the further holes are on the host's atoms, some of which may have formed a new bond. Only the nearest neighbours are listed, so longer bonds may be left out.", "The remaining notes are on the crystal's structure and ground state.", "A real form can lie above another if it is made at high pressure or temperature. DFT can also misrank two forms, as r²SCAN puts rutile above anatase, and hcp Co above bcc.", "The gap in r²SCAN+rVV10 is typically 20 to 30% too narrow, by our tests."], "caution": "Some of these results are doubtful; see the notes after them.", "values": {"host_band_gap_eV": 3.47, "stable_charges": [1, 0, -1], "transition_levels": [{"charges": "+1/0", "above_valence_band_eV": 0.54, "below_conduction_band_eV": 2.93}, {"charges": "0/-1", "above_valence_band_eV": 0.64, "below_conduction_band_eV": 2.83}]}, "structure": {"cell": {"a": 6.719, "b": 16.122, "c": 11.445, "beta": 90.79}, "sites": [["Ge", "4e", 0.1576, 0.1527, 0.279], ["Ge", "4e", 0.1734, 0.6925, 0.7761], ["Ge", "4e", 0.329, 0.1516, 0.7208], ["Ge", "4e", 0.3399, 0.5026, 0.7045], ["S", "4e", 0.0731, 0.1691, 0.5998], ["S", "4e", 0.1686, 0.6772, 0.2133], ["S", "4e", 0.1763, 0.6091, 0.622], ["S", "4e", 0.2213, 0.0364, 0.3779], ["S", "4e", 0.2727, 0.1129, 0.1053], ["S", "4e", 0.3293, 0.2442, 0.8633], ["S", "4e", 0.3332, 0.0257, 0.8006], ["S", "4e", 0.4202, 0.6677, 0.9019]], "relaxed_in": "r²SCAN+rVV10", "starting_structure": "a measured one from the Crystallography Open Database"}, "ground_state": {"method": "r²SCAN+rVV10", "program": "our DFT code", "energy_above_hull_meV_per_atom": 8, "magnetic_order": "none"}, "notes_on_the_results": {"notes": ["Charges from +1 to −1 were calculated, in a supercell of 96 atoms whose images lie 13.2 Å apart. There, at one mean-value k-point, away from Γ, VASP relaxed nine defect structures with PBEsol, and then, with r²SCAN+rVV10, the best at each charge that the defect held. A relaxation stops, often at its first step in the second functional, once it is predicted to gain under 4 meV more in the first or 8 meV in the second, and that gain is counted. One that runs out of steps may have up to 50 meV left. The size correction (after Kumagai and Oba) uses a static permittivity of 4.2 to 8.0 by axis. Of three sites it is on the one that is lowest at a charge of −1, by 0.01 and 0.12 eV in PBEsol. Its other charges were started only there, and on another site its levels may differ. Of the four sites that Ge has, only three were calculated.", "VASP then ran HSE06 on four of the defect's structures and on the perfect cell, with the atoms held. Those are the states that were stable in r²SCAN or might become so, and the hybrid hasn't tested any other charge. The valence-band top is the perfect cell's highest level, moved by r²SCAN's step from its k-point to the true top, and the gap of 3.5 eV is HSE06's by our DFT code.", "As the Fermi level rises through the gap, the defect's charge goes from +1 to 0, then −1. (+1/0) lies 0.54 eV above the valence-band top and 2.93 eV below the conduction-band bottom. (0/−1) lies 0.64 eV above the valence-band top and 2.83 eV below the conduction-band bottom.", "Counting from the valence-band top, the study from r²SCAN+rVV10's energies, in the same gap, has (+1/0) unsettled at 0.03 eV; (0/−1) at 1.02 eV. That study's energy at a charge of 0 isn't plain r²SCAN's, whose self-interaction tends to spread a carrier. The trapped hole's energy is taken from its orbital, as calculated in the same structure without that carrier.", "At a charge of −1, it has 4 S at 2.28 Å, where Ge had 4 S at 2.22 Å. At a charge of 0, with one unpaired electron and 82% of the atoms' spin on two S, it has 4 S at 2.23 to 2.37 Å, where Ge had 4 S at 2.22 Å. At a charge of +1, it has 4 S at 2.19 to 2.48 Å, where Ge had 4 S at 2.22 Å, and lies 0.4 Å off the site, and one S atom has moved 1.3 Å off its site.", "With self-interaction taken out, the study in r²SCAN traps a hole 1.02 eV from the valence-band top, at a charge of 0. Methods can differ by half an eV or more on such a carrier, even on one structure.", "The charge 0 is stable by only 0.05 eV, which is within this method's error, so it may not be stable at all. HSE06 often makes so wide a gap too narrow, by a few tenths of an eV or, in the widest, by over 2 eV, so levels may lie further from one edge or both than is given, and one just inside the true gap may be missed.", "The remaining notes are on the crystal's structure and ground state.", "The crystal lies 8 meV per atom above another structure of this formula, a measured one (COD 1528803) in space group I-42d, whose strongest bonds, judged by their lengths, form a three-dimensional network."]}, "run_times": {"this_property": ["Our DFT code, r²SCAN single point, 2 runs (48 atoms): 10 s (8 k-points) and 20 s (36 k-points) on 16 vCPUs (AMD EPYC).", "Our DFT code, r²SCAN single point with band energies, 3 runs (48 atoms): from 15 s (8 k-points, bands at 15 k-points) to 27 s (8 k-points, bands at 37 k-points) on 16 vCPUs (AMD EPYC), summing to 63 s.", "Our DFT code, HSE06 single point with band energies (48 atoms, 4 k-points, bands at 2 k-points): 3.3 min on 32 vCPUs (AMD EPYC).", "Our DFT code, r²SCAN DFPT Γ-point phonons, permittivity and Born charges with their ground state (48 atoms, 16 k-points, 16-point k-mesh for the density and further k-points of its own for the field's response): 8.4 min on 16 vCPUs (AMD EPYC).", "pydefect, finite-size charge corrections, 18 runs: 2 to 4 s each on 4 vCPUs, summing to 47 s.", "Its runs, timed or not, include those on the perfect crystal, and the semilocal search for the defect's structures."]}}